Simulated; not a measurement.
{"formula": "Ca2Pd4BiSb3", "space_group": "P-4m2", "property": "plasma frequency and Fermi velocity", "method": {"name": "r²SCAN", "program": "The DFT code and BoltzTraP2 26.3.1", "known_error": "In our tests on 28 metals, its plasma frequencies missed the measured ones by 13% in the median and were mostly too high, most of all in the magnets Fe and FeSn, at 1.7 and 2.6 times the measured."}, "notes": ["BoltzTraP2 interpolated the bands from 228 irreducible k-points. The sums over the Fermi surface are at 300 K, without spin–orbit coupling. The plasma frequency is Drude's, unscreened. All electrons are taken to have one mean free path λ, which isn't calculated. Correlations that make electrons heavier are left out."], "values": {"plasma_frequency_eV": 4.01, "rms_fermi_velocity_1e5_m_per_s": 6.3, "resistivity_times_mean_free_path_1e-16_ohm_m2": 19.9, "lowest_plasma_frequency_eV": 3.67, "highest_plasma_frequency_eV": 4.18, "resistivity_times_mean_free_path_along_best_axis_1e-16_ohm_m2": 18.1, "resistivity_times_mean_free_path_along_worst_axis_1e-16_ohm_m2": 24.9}, "structure": {"cell": {"a": 4.585, "c": 11.007}, "sites": [["Ca", "2g", 0, 0.5, 0.2282], ["Pd", "1a", 0, 0, 0], ["Pd", "1b", 0.5, 0.5, 0], ["Pd", "2g", 0, 0.5, 0.6394], ["Bi", "1c", 0.5, 0.5, 0.5], ["Sb", "1d", 0, 0, 0.5], ["Sb", "2g", 0, 0.5, 0.8732]], "relaxed_in": "r²SCAN", "starting_structure": "a calculated one from the Alexandria database"}, "ground_state": {"method": "r²SCAN", "program": "dft", "energy_above_hull_meV_per_atom": 44, "magnetic_order": "none"}, "notes_on_the_results": {"notes": ["The plasma frequency is 4.18 eV in the ab plane and 3.67 along c, with a root mean square of 4.01. On their own k-mesh, these sums have 0.36 states per eV and atom at the Fermi level.", "The resistivity times λ is 18.1 × 10⁻¹⁶ Ω m² in the ab plane and 24.9 along c, with a harmonic mean of 19.9."]}, "run_times": {"this_property": ["r²SCAN single point with band energies (10 atoms, 196 k-points, bands at 40 k-points): 34 s on 4 vCPUs (AMD EPYC).", "r²SCAN single point with band energies, 4 runs (10 atoms, 196 k-points): from 18 s (bands at 98 k-points) to 39 s (bands at 320 k-points) on 16 vCPUs (AMD EPYC), summing to 2.0 min.", "BoltzTraP2, band interpolation and Boltzmann transport, 3 runs (10 atoms, 5 bands): from 6 s (40 irreducible k-points) to 7 s (228 irreducible k-points) on 4 vCPUs (AMD EPYC), summing to 19 s.", "Together these used 36 vCPU-minutes."]}}